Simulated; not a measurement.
{"formula": "CaSn(BO3)2", "space_group": "R-3", "property": "point defect", "of": {"defect": "Li on Ca's site"}, "method": {"name": "HSE06 supercell at one k-point, with the atoms held where r²SCAN left them after a search in PBEsol, and corrected for its size", "program": "VASP 6.6.1, with our DFT code for the band gap and the permittivities, and pydefect 0.10.1 for the correction", "known_error": "Only two deep acceptors' levels were checked, which were 0.06 and 0.13 eV deeper than measured; it binds localised holes less deeply than our study in r²SCAN, by up to 2 eV in the widest gaps."}, "notes": ["Charges from +1 to −1 were calculated, in a supercell of 80 atoms whose images lie 9.7 Å apart. There, at one mean-value k-point, away from Γ, VASP relaxed nine defect structures with PBEsol, and then, with r²SCAN, the best at each charge that the defect held. A relaxation stops, often at its first step in the second functional, once it is predicted to gain under 4 meV more in the first or 8 meV in the second, and that gain is counted. One that runs out of steps may have up to 50 meV left. The size correction (after Kumagai and Oba) uses a static permittivity of 7.6 to 9.0 by axis.", "Only the nearest neighbours are listed, so longer bonds may be left out.", "The remaining notes are on the crystal's structure and ground state.", "The gap in r²SCAN is typically 20 to 30% too narrow, by our tests."], "caution": "Some of these results are doubtful; see the notes after them.", "structure": {"cell": {"a": 4.868, "c": 16.104}, "sites": [["Ca", "3a", 0, 0, 0], ["Sn", "3b", 0, 0, 0.5], ["B", "6c", 0, 0, 0.2396], ["O", "18f", 0.0292, 0.7331, 0.2419]], "relaxed_in": "r²SCAN", "starting_structure": "a measured one from the Crystallography Open Database"}, "values": {"host_band_gap_eV": 5.88, "stable_charges": [0, -1], "further_charges_may_be_stable": true, "transition_levels": [{"charges": "0/-1", "above_valence_band_eV": 0.85, "below_conduction_band_eV": 5.03}]}, "ground_state": {"method": "r²SCAN", "program": "our DFT code", "energy_above_hull_meV_per_atom": 0, "magnetic_order": "none"}, "notes_on_the_results": {"notes": ["VASP then ran HSE06 on two of the defect's structures and on the perfect cell, with the atoms held. Those are the states that were stable in r²SCAN or might become so, and the hybrid hasn't tested any other charge. The valence-band top is the perfect cell's highest level, moved by r²SCAN's step from its k-point to the true top, and the gap of 5.9 eV is HSE06's by our DFT code. These values leave out spin–orbit coupling, which hardly changes the ground state's gap.", "As the Fermi level rises through the gap, the defect's charge goes from 0 to −1. (0/−1) lies 0.85 eV above the valence-band top and 5.03 eV below the conduction-band bottom. No positive state was found to be stable in the gap (but no starting structure put a second hole into the first one's distortion).", "Counting from the valence-band top, the study from r²SCAN's energies, in the same gap, has (0/−1) at 1.54 eV. That study's energy at a charge of 0 isn't plain r²SCAN's, whose self-interaction tends to spread a carrier. The trapped hole's energy is taken from its orbital, as calculated in the same structure without that carrier.", "At a charge of −1, it has 6 O at 2.34 Å, where Ca had 6 O at 2.37 Å. At a charge of 0, with one unpaired electron and 66% of the atoms' spin on one O, it has 3 O at 1.98 to 2.06 Å, where Ca had 6 O at 2.37 Å (of which 3 O are now 2.72 to 2.92 Å away), and lies 0.6 Å off the site.", "With self-interaction taken out, the study in r²SCAN traps a hole 1.54 eV from the valence-band top, at a charge of 0. Methods can differ by half an eV or more on such a carrier, even on one structure.", "HSE06 often makes so wide a gap too narrow, by a few tenths of an eV or, in the widest, by over 2 eV, so levels may lie further from one edge or both than is given, and one just inside the true gap may be missed."]}, "run_times": {"this_property": ["Our DFT code, r²SCAN single point (10 atoms, 98 k-points): 6 s on 4 vCPUs (AMD EPYC).", "Our DFT code, HSE06 single point (10 atoms, 4×4×4 k-mesh): 11 s on 16 vCPUs (AMD EPYC).", "Our DFT code, r²SCAN single point with band energies (10 atoms, 196 k-points, bands at 4 k-points): 8 s on 4 vCPUs (AMD EPYC).", "Our DFT code, r²SCAN DFPT Γ-point phonons, permittivity and Born charges with their ground state (10 atoms, 98 k-points, further k-points of its own for the field's response): 12 s on 16 vCPUs (AMD EPYC).", "pydefect, finite-size charge corrections, 12 runs: 2 to 4 s each on 4 vCPUs, summing to 35 s.", "Its runs, timed or not, include those on the perfect crystal, and the semilocal search for the defect's structures."]}}